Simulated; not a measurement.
{"formula": "Dy2S3", "space_group": "Pnma", "property": "the gap in a hybrid whose share of exact exchange follows the crystal's screening", "method": {"name": "a dielectric-dependent hybrid, starting from the crystal as relaxed in r²SCAN", "program": "dft", "run_in": "DD-r²SCANH", "in_general": "DD-r²SCANH is r²SCAN with a share 1/ε∞ of exact exchange at every range. Elements beyond Ni bring spin–orbit coupling, except beside some lanthanides. Zero-point motion, narrowing wide gaps by up to 1 eV, is omitted. Allowing for both, over 39 solids (Riemelmoser et al., 2026, Nat. Commun. 17, 8323) its mean error was 0.1 eV for gaps under 4.5 eV and 0.4 above. HSE06 rivals it only below 2 eV. The DFT code gives the permittivity and the levels, and our own scripts find the band edges among them.", "caveats": ["This hybrid has no fitted number, but its authors chose r²SCAN as its base by agreement with measured band gaps, and this crystal may have been among those compared.", "Our PAW files hold the 4f electrons of Dy in the core, as those of a trivalent ion, so its 4f moments and levels are left out unless a method treats that shell by name."]}, "notes": ["The DFT code calculated the crystal as relaxed in r²SCAN, with no atom moved, in the dielectric-dependent hybrid DD-r²SCANH, which here is r²SCAN with 13.8% exact exchange at every range.", "The 4f electrons of Dy are held in the core, so this is the gap between the other bands, and any 4f level inside it is missed. The hybrid's stated error wasn't measured on such crystals.", "The DFT code can't include spin–orbit coupling with that core."], "values": {"band_gap_by_DD-r²SCANH_in_eV": 1.76, "excess_of_the_least_direct_gap_over_the_band_gap_by_DD-r²SCANH_in_eV": 0.04, "electronic_permittivity_by_r²SCAN": 7.24}, "structure": {"cell": {"a": 7.303, "b": 3.876, "c": 15.158}, "sites": [["Dy", "4c", 0.1392, 0.25, 0.2049], ["Dy", "4c", 0.2661, 0.25, 0.9575], ["S", "4c", 0.0105, 0.25, 0.3927], ["S", "4c", 0.1521, 0.25, 0.7816], ["S", "4c", 0.377, 0.25, 0.5679]], "relaxed_in": "r²SCAN", "starting_structure": "a measured one from the Crystallography Open Database"}, "notes_on_the_results": {"notes": ["That share is the inverse of the electronic permittivity, which by perturbation theory in r²SCAN is 7.24, the mean of the principal values 7.17, 7.17 and 7.39.", "Band gap in DD-r²SCANH, without spin–orbit coupling: 1.76 eV, indirect, from a point near k = (0.4, 0, 0) to Γ. The least direct gap is 1.80 eV, at Γ. Here k is in the reciprocal axes of the conventional cell."]}, "run_times": {"this_calculation": ["r²SCAN DFPT permittivity and Born charges with their ground state (20 atoms, 48 k-points, 384-point k-mesh for the field's response in a reduced basis): 3.3 min on 16 vCPUs (AMD EPYC).", "r²SCAN-based global hybrid single point with band energies (20 atoms, 32 k-points, bands at 4 k-points): 87 s on 32 vCPUs (AMD EPYC).", "Together these used 99 vCPU-minutes."]}}